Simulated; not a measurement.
{"formula": "CaHfNi4Si4", "space_group": "P4/mmm", "property": "relaxed structure and formation energy", "method": {"name": "r²SCAN", "program": "dft", "known_error": "On alloys and other crystals with few anions or none in our tests, it missed measured formation enthalpies by 0.05 eV per atom and volumes by 1.5% on average. Its competing phases and elements may have used any of our builds. Put on one zero, their energies agreed within 0.13 meV per atom in nine of ten, but about one magnetic run in fifty ended in another state."}, "notes": ["A learned potential took the relaxation's first steps, and DFT finished it. No distortion of lower symmetry was looked for, except any that an order of spins or orbitals brings, so the crystal may be unstable against one.", "The values with spin–orbit coupling rest on a further run, with no atom moved. All the others leave it out.", "The hull is built from a list of measured and predicted phases of these elements, in the same method. Most of those were relaxed by a learned potential and then loosely by DFT, which in a few left the potential's cell as it was.", "In our tests the cohesive energies of 22 transition metals missed by 0.4 eV per atom on average, and a compound carries its elements' errors in proportion.", "The states at the Fermi level are averaged over about 0.1 eV.", "A label such as Si1 counts that element's sites, in the structure's order.", "Our list of phases has no other structure of this formula, so none was compared."], "structure": {"cell": {"a": 3.849, "c": 9.58}, "sites": [["Ca", "1a", 0, 0, 0], ["Hf", "1d", 0.5, 0.5, 0.5], ["Ni", "4i", 0, 0.5, 0.2584], ["Si", "2g", 0, 0, 0.3794], ["Si", "2h", 0.5, 0.5, 0.1322]], "relaxed_in": "r²SCAN", "before_relaxation": {"source": "a calculated one, made by putting other elements into a structure from the Materials Project or the Crystallography Open Database and relaxing it with the learned potential PET-OMat", "space_group": "P4/mmm", "cell": {"a": 3.862, "c": 9.632}, "sites": [["Ca", "1a", 0, 0, 0], ["Hf", "1d", 0.5, 0.5, 0.5], ["Ni", "4i", 0, 0.5, 0.2577], ["Si", "2g", 0, 0, 0.3808], ["Si", "2h", 0.5, 0.5, 0.1293]]}}, "values": {"formation_energy_eV_per_atom": -0.699, "energy_above_hull_meV_per_atom": 15, "cohesive_energy_eV_per_atom": 5.27, "band_gap_eV": 0.0, "states_at_fermi_level_per_eV_per_atom": 0.51, "unenhanced_sommerfeld_coefficient_mJ_per_K2_per_mol_of_atoms": 1.2, "density_g_per_cm3": 6.62, "volume_Å3_per_atom": 14.19, "magnetic_order": "none", "formation_energy_with_spin_orbit_eV_per_atom": -0.698, "band_gap_with_spin_orbit_eV": 0.0, "states_at_fermi_level_with_spin_orbit_per_eV_per_atom": 0.51, "dimensions_of_bonding": 3, "is_polar": false, "nearest_neighbours_Å": {"Ni–Si": 2.25, "Hf–Si": 2.96, "Ca–Si": 3.0}, "neighbours": {"Ca": "8 Si at 3.00 Å and 8 Ni at 3.14 Å", "Hf": "8 Si at 2.96 Å and 8 Ni at 3.01 Å", "Ni": "4 Si (2 at 2.25 and 2 at 2.27 Å), 4 Ni at 2.72 Å, 2 Hf at 3.01 Å and 2 Ca at 3.14 Å", "Si1": "4 Ni at 2.25 Å, 1 Si at 2.31 Å and 4 Hf at 2.96 Å", "Si2": "4 Ni at 2.27 Å, 1 Si at 2.53 Å and 4 Ca at 3.00 Å"}, "shortest_distances_of_other_pairs_Å": {"Ca–Ca": 3.85, "Hf–Hf": 3.85}, "lowest_mixture_of_other_formulas": [{"formula": "CaNi2Si2", "space_group": "I4/mmm", "share_of_atoms": 0.5, "formation_energy_eV_per_atom": -0.653, "structure_is_from": "the Materials Project"}, {"formula": "HfNi2Si2", "space_group": "I4/mmm", "share_of_atoms": 0.5, "formation_energy_eV_per_atom": -0.774, "structure_is_from": "the Materials Project"}], "energy_above_that_mixture_meV_per_atom": 15}, "notes_on_the_results": {"notes": ["The formation energy is relative to fcc Ca, hcp Hf, ferromagnetic fcc Ni and diamond Si.", "No lower state came from starting with parallel or opposed spins."]}, "run_times": {"relaxation_and_ground_state": ["r²SCAN single point, 9 runs (10 atoms): from 9 s (256 k-points, light settings) to 22 s (256 k-points, spin-polarised, light settings) on 4 vCPUs (AMD EPYC), summing to 2.4 min.", "r²SCAN single point, 2 runs (20 atoms, 128 k-points, spin-polarised, light settings): 11 to 16 s each on 16 vCPUs (AMD EPYC).", "r²SCAN relaxation (10 atoms, 256 k-points, 5 steps): 19 s on 4 vCPUs (AMD EPYC).", "r²SCAN relaxation (10 atoms, 600 k-points, 5 steps): 13 s on 16 vCPUs (AMD EPYC).", "r²SCAN single point with band energies (10 atoms, 294 k-points, bands at 160 k-points): 8 s on 16 vCPUs (AMD EPYC).", "r²SCAN single point with density of states (10 atoms, 128 k-points, 1,024-point k-mesh for the density of states): 19 s on 4 vCPUs (AMD EPYC).", "r²SCAN+SOC single point with density of states (10 atoms, 128 k-points, 1,024-point k-mesh for the density of states): 22 s on 16 vCPUs (AMD EPYC).", "Together these used 31 vCPU-minutes."]}}